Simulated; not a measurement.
{"material": "Fm-3m Rh(111) on Fm-3m Pd(111)", "family": "joints between two conductors", "design": {"substrate": "Pd", "film": "Rh", "fit": 1}, "method": "One abrupt interface between two stoichiometric slabs in vacuum, at 0 K, with the film strained to the substrate. Indices are on the axes of each space group's standard setting. Each crystal was relaxed beforehand in r²SCAN+rVV10 in VASP. The learned potential PET-MAD ranked its faces and endings, and with D3 chose the arrangement, and but for magnetic metals and some other magnets set the film's thinning and inner displacements and each slab's far face, which DFT holds as they are. r²SCAN+rVV10 in our DFT code (PAW, 480 eV, dipole correction) relaxed up to 6 Å on each side of the interface, and the same atoms of each slab alone, for up to three pairs of endings. The values are those of the pair with the highest work of separation less the cost of its two cuts, which is the potential's less what the bare slabs gain in DFT.", "check_against_measurements": {"summary": "The works were compared with published values for 30 pairs. The 6 pairs of solid elements, whose values rest on estimated surface energies, were 0.27 J/m² off (root mean square), but the 24 of a metal on a carbide, nitride or boride, mostly measured as liquid drops and then raised by 28% (the median by which the solid metals' calculated surface energies exceed their liquids' measured surface tensions), were 1.3 J/m² too high on average, and their differences hardly beat predicting none (1.15 against 1.26 J/m²). The work functions of 41 faces, nearly all of elements, were 0.31 eV off, and 0.11 eV too low on average. Works between other compounds, and the distance, are unchecked. About a fifth of the library was added after this comparison: most of its magnets, ordered alloys and semimetals, every crystal of over 24 atoms, and those with Pr, Nd or a noble gas.", "properties": {"work of separation": {"bar": "missed, with an error in a change of 1.18 J/m², against a bar of 0.45 and 1.44 for predicting no change", "least_change_taken_as_resolved": "1.45 J/m²"}, "contact potential": {"bar": "missed, with an error in a change of 0.41 eV, against a bar of 0.30 and 0.82 for predicting no change", "least_change_taken_as_resolved": "0.45 eV"}}}, "warnings": ["Nothing tests how far the two crystals would react in time, or whether this interface could be grown. Other faces, endings or oxygen contents can give very different values."], "substrate": {"formula": "Pd", "space_group": "Fm-3m", "lattice_lengths_A": [3.897, 3.897, 3.897], "face": "(111)", "cells_in_the_ending": 1, "outer_planes_before_relaxing": "Pd, Pd at 2.3 Å", "bare_work_function_eV": 5.31}, "film": {"formula": "Rh", "space_group": "Fm-3m", "lattice_lengths_A": [3.795, 3.795, 3.795], "face": "(111)", "cells_in_the_ending": 1, "outer_planes_before_relaxing": "Rh, Rh at 2.2 Å", "note": "The lattice lengths are the unstrained crystal's, and the bare levels the strained film's.", "bare_work_function_eV": 5.16}, "fit": "1 cell of Rh(111) on 1 of Pd(111), with [01-1] along [10-1], in 6.6 Å² and 12 atoms; the film is strained by +2.7% and +2.7% in the plane and −1.3% along its normal", "values": {"work_of_separation_J_per_m2": 4.47, "shortest_distance_across_A": 2.71, "contact_potential_eV": -0.15}, "standard_errors": {}, "definitions": {"work_of_separation_J_per_m2": "The energy to part the interface into two relaxed slabs, with the film still strained.", "shortest_distance_across_A": "The shortest distance between an atom of the substrate and one of the film.", "contact_potential_eV": "The film's work function less the substrate's, on the bare faces that join."}, "search": ["the learned potential PET-MAD, with D3's dispersion, relaxed 32 placings, and has a work of separation of 4.76 J/m² for this one"], "other_endings": [], "bonding": "shortest distance across 2.71 Å (Rh–Pd, the film's atom first); contacts within 1.17 times their covalent radii and 0.7 Å of both atoms' shortest: Rh–Pd 45.6 per nm² at 2.71–2.72 Å", "structure": {"cell_A": [[2.756, 0.0, 0.0], [-1.378, 2.387, 0.0], [0.0, 0.0, 38.4]], "symbols": "Pd Pd Pd Pd Pd Pd Rh Rh Rh Rh Rh Rh", "substrate_atoms": 6, "positions_from_the_learned_potential_A": [[1.38, 0.8, 7.17], [0.0, 1.59, 9.43], [-1.38, 2.39, 11.65], [1.38, 0.79, 13.88], [0.0, 1.58, 16.13], [1.38, 2.37, 18.37], [1.39, 2.37, 31.23], [0.01, 1.57, 29.14], [1.38, 0.78, 27.0], [1.38, 2.37, 24.83], [0.0, 1.57, 22.68], [1.38, 0.77, 20.56]], "relaxed_positions_A": [[1.38, 0.8, 7.17], [0.0, 1.59, 9.43], [-1.38, 2.39, 11.65], [1.37, 0.79, 13.89], [-0.0, 1.58, 16.13], [1.38, 2.37, 18.38], [1.38, 2.37, 31.25], [-0.0, 1.57, 29.15], [1.38, 0.78, 27.01], [1.38, 2.37, 24.84], [-0.0, 1.58, 22.69], [1.39, 0.77, 20.58]], "largest_force_eV_per_A": 0.013}, "run_times": ["structure search with the learned potential PET-MAD and D3 (12 atoms): 61 s on 16 vCPUs (AMD EPYC).", "r²SCAN+rVV10 relaxation of a slab in our DFT code, 3 runs (6 to 12 atoms): 11 to 29 s each on 16 vCPUs (AMD EPYC, Intel Xeon).", "r²SCAN+rVV10 single point of a slab in our DFT code, 3 runs (6 to 12 atoms): 6 to 24 s each on 16 vCPUs (AMD EPYC)."]}